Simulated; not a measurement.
{"formula": "C19H18N2O", "space_group": "Cc", "property": "orbital make-up of the electronic states", "method": {"name": "r²SCAN+rVV10, with Löwdin's projections of the states", "program": "our DFT code", "known_error": "In our tests on 61 crystals, our DFT code and VASP agreed within 0.05 eV on a centre and 1 point on a share nine times in ten, but another choice of orbitals often changes a share by 10 to 60% of itself, and typically moves a centre by 0.1 eV, or by 0.3 for an early metal's d and 0.7 for a metal's p."}, "notes": ["Our DFT code projects the states on free atoms' orbitals, made orthogonal by Löwdin's method, and our own script averages over energy, so counts and shares are approximate.", "A shell's centre is the mean energy of the middle 80% of its filled states, over all its element's atoms, and its marks are the means around their 10% and 90% points. Its count includes its share of the bonds, so a formally empty shell has one too.", "Energies are from the valence-band top, and states are counted down to −12 eV. A shell may have gaps between its marks, so its centre is a mean and needn't be a level. Weight in a distant band can pull a mark far out, and the centre too.", "The shares of the highest filled and the lowest empty state are means over any states that are degenerate with them. Those within 0.3 eV can differ, since a flatter band nearby can outweigh that state.", "The rest of the states lies in shells that aren't named, such as most elements' outer s, or in no orbital, as between the atoms."], "caution": "Some of these results are doubtful; see the notes after them.", "values": {"filled_shells": {"C 2p": {"electrons_per_atom": 2.8, "centre_eV": -5.34, "lower_mark_eV": -9.7, "upper_mark_eV": -1.6}, "H 1s": {"electrons_per_atom": 0.7, "centre_eV": -6.33, "lower_mark_eV": -10.4, "upper_mark_eV": -3.5}, "O 2p": {"electrons_per_atom": 4.7, "centre_eV": -3.58, "lower_mark_eV": -7.1, "upper_mark_eV": -1.0}, "N 2p": {"electrons_per_atom": 3.6, "centre_eV": -5.94, "lower_mark_eV": -10.8, "upper_mark_eV": -0.7}}, "shares_within_0.3_eV_of_the_valence_band_top_percent": {"C 2p": 57, "N 2p": 36, "H 1s": 4, "O 2p": 1, "the rest": 3}, "shares_within_0.3_eV_of_the_conduction_band_bottom_percent": {"C 2p": 73, "N 2p": 14, "O 2p": 8, "H 1s": 1, "the rest": 3}, "shares_of_the_highest_filled_state_percent": {"C 2p": 56, "N 2p": 36, "H 1s": 4, "O 2p": 1, "the rest": 3}, "shares_of_the_lowest_empty_state_percent": {"C 2p": 74, "N 2p": 14, "O 2p": 8, "H 1s": 1, "the rest": 3}}, "structure": {"cell": {"a": 27.58, "b": 6.768, "c": 7.811, "beta": 102.57}, "sites": [["C", "4a", 0, 0.0332, 0], ["C", "4a", 0.008, 0.3037, 0.6204], ["C", "4a", 0.0292, 0.1397, 0.5493], ["C", "4a", 0.0392, 0.4662, 0.6778], ["C", "4a", 0.0788, 0.1467, 0.5306], ["C", "4a", 0.088, 0.4683, 0.6608], ["C", "4a", 0.1082, 0.3092, 0.5852], ["C", "4a", 0.1859, 0.157, 0.2249], ["C", "4a", 0.1863, 0.2569, 0.0697], ["C", "4a", 0.2277, 0.1522, 0.3614], ["C", "4a", 0.2299, 0.3513, 0.0521], ["C", "4a", 0.2716, 0.2468, 0.3444], ["C", "4a", 0.272, 0.3464, 0.1868], ["C", "4a", 0.3117, 0.1606, 0.6455], ["C", "4a", 0.3627, 0.1327, 0.7635], ["C", "4a", 0.4284, 0.3878, 0.0902], ["C", "4a", 0.4335, 0.0427, 0.1919], ["C", "4a", 0.4524, 0.4527, 0.5194], ["C", "4a", 0.4565, 0.2078, 0.1355], ["H", "4a", 0.0172, 0.1561, 0.9464], ["H", "4a", 0.026, 0.4083, 0.2409], ["H", "4a", 0.0934, 0.0198, 0.4729], ["H", "4a", 0.1111, 0.4055, 0.2086], ["H", "4a", 0.1465, 0.3144, 0.5715], ["H", "4a", 0.1526, 0.0812, 0.242], ["H", "4a", 0.1536, 0.2618, -0.0364], ["H", "4a", 0.2254, 0.0752, 0.4807], ["H", "4a", 0.2311, 0.4287, -0.0685], ["H", "4a", 0.2895, 0.255, 0.7139], ["H", "4a", 0.2932, 0.0171, 0.6279], ["H", "4a", 0.3061, 0.4168, 0.1705], ["H", "4a", 0.3373, 0.3587, 0.4828], ["H", "4a", 0.3578, 0.1123, 0.897], ["H", "4a", 0.3696, 0.1739, 0.1908], ["H", "4a", 0.3861, 0.2623, 0.7606], ["H", "4a", 0.4303, 0.6784, 0.9786], ["H", "4a", 0.4534, 0.0964, 0.718], ["O", "4a", 0.3839, 0.4073, 0.1081], ["N", "4a", 0.3146, 0.2386, 0.4753], ["N", "4a", 0.3876, 0.0401, 0.2138]], "relaxed_in": "r²SCAN+rVV10", "starting_structure": "a measured one from the Crystallography Open Database"}, "ground_state": {"method": "r²SCAN+rVV10", "program": "our DFT code", "energy_above_hull_meV_per_atom": 162, "magnetic_order": "none"}, "notes_on_the_results": {"notes": ["What a shell has below the lowest energy that is counted, as in the 2s bands of N, O and F, is left out, so its count can be short. That limit may run through a band here, so the marks and centres of H 1s and N 2p may depend on it.", "The remaining notes are on the crystal's structure and ground state.", "The crystal's relaxation moved far from the starting structure.", "Its volume ends 9% smaller and its cell's c ends 9% shorter than in the measured structure from which it began. The calculation leaves out thermal and zero-point expansion.", "In our tests on crystals of molecules, so narrow a gap in r²SCAN+rVV10 was typically 25 to 40% narrower than HSE06's, which may itself be too narrow."]}, "run_times": {"this_property": ["Our DFT code, r²SCAN+rVV10 single point with density of states (80 atoms, 4×4×4 k-mesh, 648-point k-mesh for the density of states): 14 min on 16 vCPUs (AMD EPYC)."]}}